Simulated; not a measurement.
{"formula": "Ca2Pd6Sb3", "space_group": "P-62m", "property": "electric field gradients and quadrupole couplings", "method": {"name": "r²SCAN", "program": "our DFT code", "known_error": "In our tests on 74 crystals, 83 quadrupole couplings of various elements lay typically 10% from the measured ones, and within 25% four times in five, though small ones can be far off."}, "notes": ["The gradients are for atoms at rest. Vzz is the tensor's principal value of largest size. A coupling is the size of eQVzz/h, for the isotope's tabulated quadrupole moment Q (Stone, IAEA, INDC(NDS)-0833, 2021). A site's number counts its element's sites in the structure's order.", "Spin–orbit coupling is left out, which can move the gradients at and beside Sb. In our tests it moved some heavy elements' by next to nothing, and Bi's in Bi₂Se₃ by over half."], "caution": "Some of these results are doubtful; see the notes after them.", "structure": {"cell": {"a": 7.675, "c": 4.519}, "sites": [["Ca", "2c", "1/3", "2/3", 0], ["Pd", "3f", 0.2064, 0, 0], ["Pd", "3g", 0.7153, 0, 0.5], ["Sb", "3g", 0.3777, 0, 0.5]], "relaxed_in": "r²SCAN", "starting_structure": "a guess, made by putting other elements into a known structure and scaling its cell"}, "values": {"sites": {"Ca": {"Vzz_1e21_V_per_m2": 0.98, "asymmetry": 0.0, "isotope": "43Ca", "quadrupole_coupling_size_MHz": 0.966, "highest_NQR_line_MHz": 0.207}, "Pd1": {"Vzz_1e21_V_per_m2": 5.21, "asymmetry": 0.36, "isotope": "105Pd", "quadrupole_coupling_size_MHz": 83.1, "highest_NQR_line_MHz": 24.4}, "Pd2": {"Vzz_1e21_V_per_m2": 1.31, "asymmetry": 0.77, "isotope": "105Pd", "quadrupole_coupling_size_MHz": 20.8, "highest_NQR_line_MHz": 5.72}, "Sb": {"Vzz_1e21_V_per_m2": 2.62, "asymmetry": 0.32, "Vzz_axis": "along c", "isotope": "121Sb", "quadrupole_coupling_size_MHz": 34.5, "highest_NQR_line_MHz": 10.1}}}, "ground_state": {"method": "r²SCAN", "program": "our DFT code", "energy_above_hull_meV_per_atom": 67, "magnetic_order": "none"}, "notes_on_the_results": {"notes": ["At Sb, a coarser mesh of k-points changes the gradient by 7%.", "By Löwdin's projections, Sb's p orbital along the axis of Vzz holds 1.20 electrons, and the two across it 1.21 each on average. These counts move charge from anions to cations, so they compare only between sites with like neighbours, and to about 0.03 electron. In our tests an imbalance of under 0.2 electron followed the gradient poorly.", "The gradient at Pd1 and Pd2 is what is left of large parts that cancel. In our repeats of gradients over 0.3 × 10²¹ V/m² that passed our other checks, our DFT code's and VASP's sizes differed by over a quarter at 3 of 36 sites of Pd and 12 of 55 of Pt.", "At Ca, Pd1 and Pd2, a coarser mesh of k-points may change the gradient by up to a quarter, or by 0.04 × 10²¹ V/m² where it is small."]}, "run_times": {"this_property": ["Our DFT code, r²SCAN single point with electric field gradients (11 atoms, 1,134 k-points): 18 s on 16 vCPUs (AMD EPYC).", "Our DFT code, r²SCAN single point with electric field gradients (11 atoms, 539 k-points): 56 s on 4 vCPUs (Intel Xeon).", "Our DFT code, r²SCAN single point (11 atoms, 539 k-points): 76 s on 4 vCPUs (Intel Xeon).", "Together these used 14 vCPU-minutes."]}}